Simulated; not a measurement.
{"series": "On bare monoclinic ZrO₂(-111), one Zr atom takes one HCOO after another", "what_changes": "their number", "about": "These values are gathered from the members' own records, and the series may have further members that aren't given here. A pair of members is compared in the methods that have both. The methods disagree on it if two put it in opposite orders, each by more than any stated margin, and it's otherwise too close to tell if one is within that margin. Signs are counted likewise. A percentage is null where the mean size is within the margin. Agreement between methods doesn't show that they're right.", "quantities": [{"quantity": "the energy to take up the last ligand from its acid, in eV", "methods_and_checks": ["A model of a step in thermal atomic layer etching. Materials and reagents are varied systematically, so this pair needn't be a known or workable etch. Each value is the energy of its equation's right side less the left, so a large positive one is a very unfavourable step. What isn't in square brackets is a gas. Each gas is the one written molecule, though some would condense or form dimers, as those of Al and Ga do strongly. Plane-wave PAW DFT, with no zero-point terms. Learned potentials proposed the structures, r²SCAN+rVV10 converged them, and any other method is a single point on those. RPBE has no dispersion term, so can put a state that dispersion binds, as it does a large adsorbed molecule, far too high. This sort missed our check against whether acetylacetone etches oxide powders continuously, a little or not at all, which tests only an order. Over 9 cases, the energy of an atom's whole removal from one flat face in r²SCAN+rVV10 put 7 of 20 like pairs (35%) in the measured order, where the mark was 75% and chance gives 50%. So these energies alone don't tell which oxides an acid etches. No other acid was tested. Split afterwards, 4 of 6 pairs of one valence were right, but only 3 of the other 14. The likely reason is that these energies lack the entropy of the gas that is used up, and so favour a metal that takes more ligands. With two or more ligands on the atom, one search alone can miss a far lower form. "], "members": [{"member": "1", "note": "[surface] + HCOOH → [Zr with 1 HCOO, 1 H].", "r²SCAN+rVV10": -2.76, "HSE06-D3(BJ)": -2.69, "rev-vdW-DF2": -2.41, "RPBE": -1.47, "ωB97M-V": -2.87}, {"member": "2", "note": "[Zr with 1 HCOO, 1 H] + HCOOH → [Zr with 2 HCOO, 2 H]. With 2 HCOO, 1 of the surface's own O has changed site. That state's energy includes this, on which the methods can differ much. By a learned potential, the surface with 2 HCOO on its Zr atom and 2 H on its O atoms is metastable by about 0.6 eV.", "r²SCAN+rVV10": -2.01, "HSE06-D3(BJ)": -1.83, "rev-vdW-DF2": -1.66, "RPBE": -0.52, "ωB97M-V": -2.11}, {"member": "3", "note": "[Zr with 2 HCOO, 2 H] + HCOOH → [Zr with 3 HCOO, 3 H]. With 2 HCOO, 1 of the surface's own O has changed site. That state's energy includes this, on which the methods can differ much. With 3 HCOO, 1 of the surface's own O has changed site. That state's energy includes this, on which the methods can differ much. With 3 HCOO, a ligand is mainly bonded to a neighbouring Zr atom. By a learned potential, the surface with 2 HCOO on its Zr atom and 2 H on its O atoms is metastable by about 0.6 eV.", "r²SCAN+rVV10": -1.75, "HSE06-D3(BJ)": -1.67, "rev-vdW-DF2": -1.48, "RPBE": -0.58, "ωB97M-V": -1.82}, {"member": "4", "note": "[Zr with 3 HCOO, 3 H] + HCOOH → [Zr with 4 HCOO, 4 H]. With 3 HCOO, 1 of the surface's own O has changed site. That state's energy includes this, on which the methods can differ much. With 3 HCOO, a ligand is mainly bonded to a neighbouring Zr atom. With 4 HCOO, 1 of the surface's own O has changed site. That state's energy includes this, on which the methods can differ much. By a learned potential, the surface with 4 HCOO on its Zr atom and 4 H on its O atoms is metastable by about 1.3 eV.", "r²SCAN+rVV10": -1.11, "HSE06-D3(BJ)": -1.07, "rev-vdW-DF2": -0.94, "RPBE": -0.17, "ωB97M-V": -1.1}], "agreement": {"margin": 0.03, "all methods but RPBE": {"on_each_member's_sign": {"agree": 4, "disagree": 0}, "on_each_pair's_order": {"agree": 6, "disagree": 0}}, "all methods": {"on_each_member's_sign": {"agree": 4, "disagree": 0}, "on_each_pair's_order": {"agree": 5, "disagree": 1}}, "HSE06-D3(BJ) against r²SCAN+rVV10": {"on_each_member's_sign": {"agree": 4, "disagree": 0}, "on_each_pair's_order": {"agree": 6, "disagree": 0}, "mean_difference": 0.0925, "mean_absolute_difference_as_percent_of_the_mean_size": 4.8, "mean_absolute_difference_in_changes_between_members_as_percent_of_their_mean_size": 8.3}, "rev-vdW-DF2 against r²SCAN+rVV10": {"on_each_member's_sign": {"agree": 4, "disagree": 0}, "on_each_pair's_order": {"agree": 6, "disagree": 0}, "mean_difference": 0.285, "mean_absolute_difference_as_percent_of_the_mean_size": 14.9, "mean_absolute_difference_in_changes_between_members_as_percent_of_their_mean_size": 11.9}, "ωB97M-V against r²SCAN+rVV10": {"on_each_member's_sign": {"agree": 4, "disagree": 0}, "on_each_pair's_order": {"agree": 6, "disagree": 0}, "mean_difference": -0.0675, "mean_absolute_difference_as_percent_of_the_mean_size": 3.8, "mean_absolute_difference_in_changes_between_members_as_percent_of_their_mean_size": 7.5}, "RPBE against r²SCAN+rVV10": {"on_each_member's_sign": {"agree": 4, "disagree": 0}, "on_each_pair's_order": {"agree": 5, "disagree": 1}, "mean_difference": 1.22, "mean_absolute_difference_as_percent_of_the_mean_size": 64.1, "mean_absolute_difference_in_changes_between_members_as_percent_of_their_mean_size": 34.0}}}]}